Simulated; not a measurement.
{"formula": "KNaCmNbO5", "space_group": "P4/nmm", "property": "relaxed structure and formation energy", "method": {"name": "r²SCAN", "program": "dft", "known_error": "On compounds of Pa to Cm in our tests, with or without rVV10, it missed over 50 measured formation enthalpies by 0.07 to 0.08 eV per atom and 147 volumes by 2.2% on average."}, "notes": ["DFT took every step of the relaxation. No distortion of lower symmetry was looked for, except any that an order of spins or orbitals brings, so the crystal may be unstable against one.", "The values with spin–orbit coupling rest on a further run, with no atom moved and the spins started along c. All the others leave it out. With Pa to Cm we haven't tested the coupling's effect on the formation energy against measurement, and it can differ much between functionals and between programs.", "The hull is built from a list of measured and predicted phases of these elements, in the same method. Most of those were relaxed by a learned potential and then loosely by DFT, which in a few left the potential's cell as it was.", "In our tests the cohesive energies of 22 transition metals missed by 0.4 eV per atom on average, and a compound carries its elements' errors in proportion.", "In our tests the cohesive energies of Th to Cm missed by up to 1 eV per atom.", "The density takes Cm's mass number as 247.", "A label such as O1 counts that element's sites, in the structure's order.", "Our list of phases has no other structure of this formula, so none was compared.", "Nearly all the compounds of Cm from which the hull is built are copies of like elements' compounds, so a missing competing phase is likelier than usual.", "Curium has no stable isotope, so this crystal is radioactive.", "The gap in r²SCAN is typically 20 to 30% too narrow, by our tests.", "With spin–orbit coupling a gap in r²SCAN is usually too narrow, so it needn't be nearer the real one than the gap without.", "r²SCAN can choose the wrong magnetic order, or give one to a crystal that really has none."], "values": {"formation_energy_eV_per_atom": -2.849, "energy_above_hull_meV_per_atom": 0, "cohesive_energy_eV_per_atom": 5.78, "band_gap_eV": 2.89, "gap_is_direct": true, "least_direct_gap_eV": 2.89, "density_g_per_cm3": 5.95, "volume_Å3_per_atom": 14.95, "magnetic_order": "antiferromagnetic", "kind_of_order_is_decided_in_this_method": true, "net_moment_μB_per_formula_unit": 0.0, "formation_energy_with_spin_orbit_eV_per_atom": -2.839, "band_gap_with_spin_orbit_eV": 2.62, "dimensions_of_bonding": 3, "is_polar": false, "nearest_neighbours_Å": {"Nb–O": 1.84, "Na–O": 2.27, "Cm–O": 2.47, "K–O": 2.87}, "neighbours": {"K": "12 O (4 at 2.87 and 8 at 3.38 Å) [distorted KO₁₂ cuboctahedron]", "Na": "5 O (1 at 2.27 and 4 at 2.29 Å) [NaO₅ square pyramid]", "Cm": "8 O at 2.47 Å [CmO₈ cube]", "Nb": "5 O (1 at 1.84 and 4 at 1.96 Å) [NbO₅ square pyramid]", "O1": "1 Nb at 1.84 Å, 1 Na at 2.27 Å and 4 K at 2.87 Å", "O2": "1 Nb at 1.96 Å, 1 Na at 2.29 Å, 2 Cm at 2.47 Å and 2 K at 3.38 Å"}, "shortest_distances_of_other_pairs_Å": {"K–Na": 3.49, "Cm–Nb": 3.49, "K–Nb": 3.56, "Na–Cm": 3.56}, "lowest_mixture_of_other_formulas": [{"formula": "K2Na2Cm4Nb2O13", "space_group": "C2/c", "share_of_atoms": 0.639, "formation_energy_eV_per_atom": -2.998, "structure_is_by_analogy": true}, {"formula": "Na3NbO4", "space_group": "C2/m", "share_of_atoms": 0.148, "formation_energy_eV_per_atom": -2.438, "structure_is_from": "the Materials Project"}, {"formula": "KNbO3", "space_group": "R3m", "share_of_atoms": 0.139, "formation_energy_eV_per_atom": -2.777, "structure_is_from": "the Materials Project"}, {"formula": "K3NbO4", "space_group": "P-1", "share_of_atoms": 0.074, "formation_energy_eV_per_atom": -2.393, "structure_is_by_analogy": true}], "energy_above_that_mixture_meV_per_atom": -10}, "structure": {"origin_choice": 2, "cell": {"a": 5.719, "c": 8.229}, "sites": [["K", "2a", 0.75, 0.25, 0], ["Na", "2c", 0.25, 0.25, 0.2421], ["Cm", "2b", 0.75, 0.25, 0.5], ["Nb", "2c", 0.25, 0.25, 0.743], ["O", "2c", 0.25, 0.25, 0.9664], ["O", "8j", 0.0194, 0.0194, 0.6715]], "relaxed_in": "r²SCAN", "before_relaxation": {"source": "a guess, made by putting other elements into another crystal's structure, with its cell estimated from like compounds, by learned potentials and a fit to DFT's volumes", "space_group": "P4/nmm", "origin_choice": 2, "cell": {"a": 5.688, "c": 8.32}, "sites": [["K", "2a", 0.75, 0.25, 0], ["Na", "2c", 0.25, 0.25, 0.2413], ["Cm", "2b", 0.75, 0.25, 0.5], ["Nb", "2c", 0.25, 0.25, 0.7406], ["O", "2c", 0.25, 0.25, 0.9646], ["O", "8j", 0.0181, 0.0181, 0.6674]]}}, "notes_on_the_results": {"notes": ["Through its 5 O, Na shares edges with 4 Cm, and corners with 5 Nb. Through its 8 O, Cm shares edges with 4 Na, 4 Cm and 4 Nb. Through its 5 O, Nb shares edges with 4 Cm, and corners with 5 Na. That count leaves out K.", "The formation energy is relative to bcc K, bcc Na, antiferromagnetic distorted double hcp Cm, bcc Nb and O₂ molecules.", "The relaxed crystal is itself among the listed phases, one built by analogy with a form of KNaSmNbO₅.", "The band gap is direct, at Z. The valence bands are as high at Γ, to within 0.01 eV."]}, "run_times": {"relaxation_and_ground_state": ["r²SCAN single point, 10 runs (spin-polarised): from 36 s (18 atoms, 36 k-points, light settings) to 2.6 min (18 atoms, 150 k-points) on 4 vCPUs (Intel Xeon), summing to 12 min.", "r²SCAN single point, 2 runs (36 atoms, 16 k-points, spin-polarised, light settings): 9 to 20 s each on 16 vCPUs.", "r²SCAN relaxation (18 atoms, 36 k-points, spin-polarised, 7 steps): 52 s on 16 vCPUs (Intel Xeon).", "r²SCAN single point with band energies, 2 runs (18 atoms, 150 k-points, spin-polarised): 31 s (bands at 65 k-points) and 65 s (bands at 20 k-points) on 16 vCPUs.", "r²SCAN single point with band energies (18 atoms, 36 k-points, bands at 12 k-points, spin-polarised): 85 s on 4 vCPUs (Intel Xeon).", "r²SCAN+SOC single point with band energies, 2 runs (18 atoms, 36 k-points): 49 s (bands at 12 k-points) and 4.7 min (with a search for the band edges over many further k-points) on 16 vCPUs.", "Together these used 3.2 vCPU-hours."]}}